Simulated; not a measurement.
{"formula": "VNi6Ge", "space_group": "P4/mmm", "property": "plasma frequency and Fermi velocity", "method": {"name": "r²SCAN", "program": "The DFT code and BoltzTraP2 26.3.1", "known_error": "In our tests on 28 metals, its plasma frequencies missed the measured ones by 13% in the median and were mostly too high, most of all in the magnets Fe and FeSn, at 1.7 and 2.6 times the measured."}, "notes": ["BoltzTraP2 interpolated the bands from 224 irreducible k-points. The sums over the Fermi surface are at 300 K, without spin–orbit coupling. The plasma frequency is Drude's, unscreened. All electrons are taken to have one mean free path λ, which isn't calculated. Correlations that make electrons heavier are left out.", "These are the figures of the magnetic order that is given, and can change much with that order."], "caution": "The crystal's structure or ground state is in some doubt; see the notes after the results.", "values": {"plasma_frequency_eV": 2.55, "rms_fermi_velocity_1e5_m_per_s": 2.02, "resistivity_times_mean_free_path_1e-16_ohm_m2": 17.0, "lowest_plasma_frequency_eV": 2.41, "highest_plasma_frequency_eV": 2.62, "resistivity_times_mean_free_path_along_best_axis_1e-16_ohm_m2": 15.9, "resistivity_times_mean_free_path_along_worst_axis_1e-16_ohm_m2": 19.7, "spin_polarisation_of_current_percent": 17}, "structure": {"cell": {"a": 3.525, "c": 7.048}, "sites": [["V", "1a", 0, 0, 0], ["Ni", "1c", 0.5, 0.5, 0], ["Ni", "1d", 0.5, 0.5, 0.5], ["Ni", "4i", 0, 0.5, 0.2446], ["Ge", "1b", 0, 0, 0.5]], "relaxed_in": "r²SCAN", "starting_structure": "a calculated one, made by putting other elements into a structure from the Materials Project or the Crystallography Open Database and relaxing it with the learned potential PET-OMat"}, "ground_state": {"method": "r²SCAN", "program": "dft", "energy_above_hull_meV_per_atom": 12, "magnetic_order": "ferromagnetic", "kind_of_order_is_decided_in_this_method": false}, "notes_on_the_results": {"notes": ["The plasma frequency is 2.62 eV in the ab plane and 2.41 along c, with a root mean square of 2.55.", "The resistivity times λ is 15.9 × 10⁻¹⁶ Ω m² in the ab plane and 19.7 along c, with a harmonic mean of 17.0.", "The mean plasma frequency is 1.95 eV for the majority spin and 1.64 eV for the minority spin, which add in squares. In these sums the two spins have 0.43 and 0.24 states per eV and atom, with root-mean-square velocities of 1.92 and 2.17 × 10⁵ m/s. With one relaxation time, the current's spin polarisation is 17%, in favour of the majority spin.", "The remaining notes are on the crystal's structure and ground state.", "The magnetic order is undecided, since the lowest states are too close to rank with confidence. DFT often gives a metal weak moments that the real one lacks, so this one's may not be real."]}, "run_times": {"this_property": ["r²SCAN single point with band energies, 3 runs (8 atoms, 980 k-points, spin-polarised): from 13 s (bands at 93 k-points) to 23 s (bands at 320 k-points) on 16 vCPUs (AMD EPYC), summing to 56 s.", "BoltzTraP2, band interpolation and Boltzmann transport, 2 runs (8 atoms): 7 s (17 bands, 93 irreducible k-points) and 7 s (18 bands, 224 irreducible k-points) on 4 vCPUs (AMD EPYC).", "Together these used 16 vCPU-minutes."]}}